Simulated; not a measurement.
{"formula": "K3La2CeS6", "space_group": "C2/m", "property": "effective masses", "method": {"name": "r²SCAN+rVV10 without spin–orbit coupling or phonons, as the bare bands' conductivity masses, averaged over each edge's carriers at 300 K", "program": "The DFT code and BoltzTraP2 26.3.1", "known_error": "We have no test on magnets or on bands as narrow as its holes', whose masses depend strongly on the functional, and whose real carriers often hop as small polarons."}, "notes": ["A carrier's mass is the harmonic mean over directions.", "The distance to the next band is the least at one k-point, among the states within 0.1 eV of the edge.", "A density-of-states mass is that of one band with both spins which would hold as many carriers.", "The moments are held in their order, which a real crystal may have lost at 300 K. Another order, even of nearly the same energy, can halve or double a heavy mass.", "Values are capped at 50 mₑ. A heavier mass is only rough, and the interpolation's noise can make it far too light.", "Coordinates of k are in the reciprocal axes of the conventional cell.", "The remaining notes are on the crystal's structure and ground state.", "r²SCAN leaves the 4f electron of trivalent Ce at the Fermi level, which can make an insulator a metal. A partly filled 4f shell has several states in r²SCAN, and a calculation can end in one that is up to 0.1 eV per atom above the lowest.", "r²SCAN+rVV10 can choose the wrong magnetic order, or give one to a crystal that really has none."], "caution": "Some of these results are doubtful; see the notes after them.", "values": {"electron_mass_mₑ": 1.2, "electron_masses_by_direction_mₑ": {"normal to the ab plane": 1.0, "along a": 1.2, "along b": 1.3}, "electron_density_of_states_mass_mₑ": 1.5, "effective_density_of_conduction_states_at_300_K_per_cm3": 4.6e+19, "conduction_bottom_at": "zone-boundary point k = (0, 1, 0)", "distance_to_the_next_conduction_band_of_its_spin_eV": 0.04, "distance_to_the_conduction_bottom_of_the_other_spin_eV": 0.05, "hole_mass_mₑ": "over 50", "hole_masses_by_direction_mₑ": {"at 15° from [10−1]": "over 50", "along b": "over 50", "at 17° from [101]": "over 50"}, "hole_density_of_states_mass_mₑ": 19, "effective_density_of_valence_states_at_300_K_per_cm3": 2.1e+21, "valence_top_at": "Γ", "distance_to_the_next_valence_band_of_its_spin_eV": 2.06, "distance_to_the_valence_top_of_the_other_spin_eV": 2.04}, "structure": {"cell": {"a": 7.369, "b": 12.765, "c": 7.659, "beta": 108.71}, "sites": [["K", "2a", 0, 0, 0], ["K", "4g", 0, 0.3334, 0], ["La", "4h", 0, 0.1667, 0.5], ["Ce", "2d", 0, 0.5, 0.5], ["S", "4i", 0.24, 0, 0.7113], ["S", "8j", 0.2357, 0.3347, 0.7115]], "relaxed_in": "r²SCAN+rVV10", "starting_structure": "a calculated one from the Alexandria database"}, "ground_state": {"method": "r²SCAN+rVV10", "program": "dft", "energy_above_hull_meV_per_atom": 0, "magnetic_order": "ferromagnetic", "kind_of_order_is_decided_in_this_method": false}, "notes_on_the_results": {"notes": ["The valence band comes within 0.02 eV of its top at the zone-boundary point k = (0, 1, 0) too.", "Holes, whose edge lies at Γ: 600 mₑ at 15° from [10−1], 1000 along b and 1200 at 17° from [101], with a harmonic mean of 850. Their band comes within 0.02 eV of that edge at the zone-boundary point k = (0, 1, 0), where the gap counts as direct. Their density-of-states mass, that of one band with both spins which would hold as many carriers as all their valleys do, is 19.2 mₑ. At the edge's own wavevector, the next band of its spin lies 2.06 eV lower. Among the states within 0.1 eV of the edge, that vertical distance is no smaller. The other spin's edge lies about 2.04 eV lower.", "The gap of these bands, 0.89 eV, is well under HSE06's, 3.03, so their edges may be other states than the real ones, or have other shapes.", "The conduction band may be cerium's 4f, which r²SCAN misplaces.", "The remaining notes are on the crystal's structure and ground state.", "The magnetic order is undecided, since the lowest states are too close to rank with confidence. The spins lie 7.4 Å or more apart and hardly couple, so they would be paramagnetic at all but the lowest temperatures.", "Beside the open 4f shell of trivalent Ce, the gap in r²SCAN+rVV10 usually opens at the 4f levels, and one of this size was typically a third of HSE06's in our tests."]}, "run_times": {"this_property": ["r²SCAN+rVV10 single point with band energies, 6 runs (12 atoms, 120 k-points, spin-polarised): from 15 s (bands at 16 k-points) to 2.1 min (bands at 320 k-points) on 16 vCPUs, summing to 5.1 min.", "BoltzTraP2, band interpolation and Boltzmann transport (12 atoms, 10 bands, 542 irreducible k-points): 26 s on 4 vCPUs (AMD EPYC).", "Together these used 83 vCPU-minutes."]}}